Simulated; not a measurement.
{"formula": "Nb3Br8", "space_group": "R-3m", "property": "the optical frequencies, with the atoms that move in each", "method": {"name": "lattice dynamics at Γ, starting from the crystal as relaxed in revTPSS", "program": "VASP 6.6.1", "run_in": "revTPSS", "as_run": ["VASP calculated the vibrations at Γ from displacements in revTPSS, for the relaxed crystal."], "in_general": "The harmonic frequencies at the zone centre of the primitive cell are calculated in the ground state's own method and magnetic order, for a metal or an insulator. They leave out the longitudinal shift, anharmonicity and the rest of the zone, so they can't show that a crystal is stable. Against 15 or more crystals' measurements, r²SCAN's and HSE06's highest frequency was typically 2 or 3% off, more if soft. Our DFT code gives the force constants, or VASP the forces on displaced atoms, from which our own scripts take them. The scripts impose the crystal's symmetry and the acoustic sum rule, and find the modes."}, "notes": ["VASP calculated the vibrations at Γ from displacements in revTPSS, for the relaxed crystal."], "caution": "Some of these results are doubtful; see the notes after them.", "structure": {"cell": {"a": 7.092, "c": 43.235}, "sites": [["Nb", "18h", 0.1346, 0.8654, 0.4207], ["Br", "6c", 0, 0, 0.2136], ["Br", "6c", 0, 0, 0.3749], ["Br", "18h", 0.1644, 0.8356, 0.9457], ["Br", "18h", 0.1652, 0.8348, 0.5387]], "relaxed_in": "revTPSS", "starting_structure": "a measured one from the Crystallography Open Database"}, "values": {"lowest_optical_vibration_at_Γ_in_cm⁻¹": 10, "highest_vibration_at_Γ_without_the_longitudinal_shift_in_cm⁻¹": 306}, "notes_on_the_results": {"notes": ["Optical vibrations at Γ in cm⁻¹, each with the element that has the largest share of its kinetic energy: 10 (×2, 69% Br), 18 (69% Br), 65 (×2, 99% Br), 65 (×2, 99% Br), 80 (×2, 89% Br), 81 (×2, 90% Br), 87 (72% Br), 88 (72% Br), 115 (96% Br), 115 (97% Br), 117 (×2, 84% Br), 118 (×2, 86% Br), 121 (100% Br), 122 (100% Br), 131 (×2, 90% Br), 131 (×2, 90% Br), 139 (100% Br), 139 (100% Br), 139 (94% Br), 139 (94% Br), 143 (×2, 94% Br), 143 (×2, 94% Br), 158 (×2, 87% Br), 158 (×2, 88% Br), 166 (97% Br), 167 (96% Br), 177 (×2, 95% Br), 177 (×2, 96% Br), 191 (88% Br), 197 (90% Br), 202 (×2, 64% Nb), 203 (×2, 63% Nb), 216 (72% Nb), 217 (72% Nb), 248 (×2, 78% Nb), 248 (×2, 79% Nb), 272 (83% Nb), 275 (85% Nb), 280 (×2, 69% Nb), 281 (×2, 69% Nb), 299 (60% Nb), 306 (61% Nb). In a polar crystal these are the transverse frequencies.", "The lowest frequency is too near zero to tell whether the crystal would distort, since for such a vibration a real one under 20 cm⁻¹ can't be told from an imaginary one.", "Each element's frequency in cm⁻¹, if one of its atoms moved in every primitive cell, all in step, with the other atoms held, as a root mean square over sites and directions: Nb 221 and Br 146. The root mean square of all the frequencies at Γ, with the three acoustic ones as zero, is 170 cm⁻¹."], "on_the_method": {"caveats": ["The lowest frequency is too near zero to tell whether the crystal would distort, since for such a vibration a real one under 20 cm⁻¹ can't be told from an imaginary one."]}}, "run_times": {"this_calculation": ["VASP, revTPSS forces in one displaced cell for Γ phonons, 32 runs (22 atoms): from 8.9 min (81 k-points) to 2.3 h (338 k-points) on 16 vCPUs, summing to 26 h."]}}